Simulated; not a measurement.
{"formula": "Ca2IrGe2", "space_group": "C2/m", "property": "orbital make-up of the electronic states", "method": {"name": "r²SCAN, with Löwdin's projections of the states", "program": "our DFT code", "known_error": "In our tests on 61 crystals, our DFT code and VASP agreed within 0.05 eV on a centre and 1 point on a share nine times in ten, but another choice of orbitals often changes a share by 10 to 60% of itself, and typically moves a centre by 0.1 eV, or by 0.3 for an early metal's d and 0.7 for a metal's p."}, "notes": ["Our DFT code projects the states on free atoms' orbitals, made orthogonal by Löwdin's method, and our own script averages over energy, so counts and shares are approximate.", "A shell's centre is the mean energy of the middle 80% of its filled states, over all its element's atoms, and its marks are the means around their 10% and 90% points. Its count includes its share of the bonds, so a formally empty shell has one too.", "Energies are from the Fermi level, and states are counted down to −12 eV, or −17 for Ge 4s and Ge 4p. A shell may have gaps between its marks, so its centre is a mean and needn't be a level. Weight in a distant band can pull a mark far out, and the centre too.", "Densities of states are of both spins, and are converged to about 5%, except beside narrow peaks and in dips. Those at the Fermi level are averaged over about 0.1 eV, so beside a steep edge they take in its tail.", "The rest of the states lies in shells that aren't named, such as most elements' outer s, or in no orbital, as between the atoms. Most metals' empty p shells aren't projected on, so their neighbours' counts and shares take in part of that weight.", "The empty d shell of Ca is projected on for the shares, and not for the counts.", "The d shell of Ca is wide enough to take in part of the neighbours' states, so its weight at the Fermi level can be too high.", "These states are calculated without spin–orbit coupling, which would split Ir 5d."], "values": {"filled_shells": {"Ir 5d": {"electrons_per_atom": 8.3, "centre_eV": -2.77, "lower_mark_eV": -4.7, "upper_mark_eV": -1.0}, "Ge 4s": {"electrons_per_atom": 1.6, "centre_eV": -8.64, "lower_mark_eV": -10.2, "upper_mark_eV": -4.0}, "Ge 4p": {"electrons_per_atom": 3.4, "centre_eV": -2.71, "lower_mark_eV": -5.3, "upper_mark_eV": -0.6}}, "states_at_the_fermi_level_per_eV_per_atom": 0.35, "mean_states_per_eV_per_atom_in_ranges_from_the_fermi_level": {"−1.5 to 0 eV": 0.56, "−0.3 to 0 eV": 0.48, "0 to 0.3 eV": 0.26, "0 to 1.5 eV": 0.36}, "shares_at_the_fermi_level_percent": {"Ge 4p": 35, "Ca 3d": 29, "Ir 5d": 24, "Ge 4s": 2, "the rest": 9}, "states_at_the_fermi_level_per_eV_per_atom_of_its_element": {"Ca 3d": 0.26, "Ir 5d": 0.43, "Ge 4s": 0.019, "Ge 4p": 0.31}}, "structure": {"cell": {"a": 10.996, "b": 4.326, "c": 10.36, "beta": 119.57}, "sites": [["Ca", "4i", 0.0053, 0, 0.1761], ["Ca", "4i", 0.1838, 0, 0.6091], ["Ir", "4i", 0.2757, 0, 0.1288], ["Ge", "4i", 0.3481, 0, 0.937], ["Ge", "4i", 0.4935, 0, 0.6226]], "relaxed_in": "r²SCAN", "starting_structure": "a calculated one from the Open Quantum Materials Database"}, "ground_state": {"method": "r²SCAN", "program": "our DFT code", "energy_above_hull_meV_per_atom": 0, "magnetic_order": "none"}, "notes_on_the_results": {"notes": ["Within 1.5 eV of the Fermi level the density of states, per eV and atom and averaged over about 0.1 eV, is highest (0.78) at −1.00 eV. Within 1.5 eV of the Fermi level it is lowest (0.25) at +0.20 eV."]}, "run_times": {"this_property": ["Our DFT code, r²SCAN single point with density of states, 2 runs (10 atoms, 9×9×9 k-mesh, 17×17×17 k-mesh for the density of states): 1.8 to 1.9 min each on 16 vCPUs (AMD EPYC).", "Of these, the runs added for the analysis of the shells (methods run: r²SCAN) used 30 vCPU-minutes.", "Of these, the runs added for the analysis of the Fermi level (methods run: r²SCAN) used 28 vCPU-minutes.", "A calculation may also rest on runs that weren't added for it."]}}